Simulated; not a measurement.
{"material": "amorphous Al₀.₆Si₀.₄O₁.₂₄N₀.₃₁ on GaN", "family": "amorphous insulators on GaN and silicon carbide", "design": {"channel": "GaN", "host": "Al", "guest": "Si", "share": 0.4, "nitrogen": 0.2}, "what": "one periodic stack of amorphous Al₀.₆Si₀.₄O₁.₂₄N₀.₃₁ and GaN(0001), with two interfaces", "formula": "Al32Ga120H18N138O72Si21", "method": "Quenched from the melt with the learned potential PET-MAD, and partly relaxed in r²SCAN with the channel's inner planes held. The barriers use this stack's line-up, HSE06 edges for the channel, and dielectric-dependent PBE0 edges for the vibrating glass. The channel is two mirrored halves, whose backs are capped with hydrogen and face each other across a gap.", "check_against_measurements": {"summary": "Barriers for holes were compared with 18 photoemission values from three groups, mostly of simple oxides on GaN. A change of insulator within one group's values was 0.63 eV off, against 1.03 eV for predicting no change, but among the metal oxides alone it was hardly better than predicting no change. Barriers for electrons failed the same check (1.6 eV off, no better than no change), and oxynitrides, the interface's own dipole and the other properties are unchecked.", "properties": {"barrier for holes": {"bar": "missed, with an error in a change of 0.63 eV, where 0.5 was allowed and predicting no change gives 1.03", "least_change_taken_as_resolved": "0.65 eV"}}, "failed": {"barrier for electrons": "an error in a change of 1.63 eV, against a bar of 0.50 and 1.60 for predicting no change"}}, "known_limit": "Against 12 measured cases on GaN and SiC, ten of this method's conduction edges were within about 0.8 eV, as often high as low. MgO's was about 3 eV too low, and that of an oxide of Al and Ti 1.5 eV too high. So a change in the barrier for electrons between insulators was no better than predicting none.", "caveats": ["By our own rule, a cell is partly crystallised if its cations' strongest Bragg peak is over half a perfect crystal's. Glassy ones have 0.15 to 0.4 of it, and some lie between.", "The hybrid's gaps of these glasses can miss those of real films by about 2 eV either way. Silica's is 9.9 eV against a measured 8.9 (Afanas'ev and Stesmans, 2000), and MgO's barriers on GaN are 2.3 eV for holes and 0.1 for electrons, against a measured 1.2 and 2.8 (Supardan and colleagues, 2019)."], "against_photoemission": "This very pair wasn't compared. In the check's Al₂O₃ on GaN, the insulator's conduction edge over the channel's valence edge is 0.13 eV above the median of 3 series of measurements (whose values span 0.8 eV), and the barrier for holes is within 0.1 eV of the median of 2 series of measurements (whose values span 0.8 eV). In the check's Al₀.₆₄Ti₀.₃₆O₁.₆₈ on GaN, the insulator's conduction edge over the channel's valence edge is 1.55 eV above one group's measured value, and the barrier for holes is 0.66 eV above one group's measured value. Nitrogen moves the valence edge, and this design may miss by another amount.", "quench_ps": 13.8, "partly_crystallised": false, "strongest_bragg_peak_of_the_cations": 0.193, "barriers_ev": {"electrons": 2.694, "holes": 0.824}, "r2scan_gap_at_one_k_point_ev": 0.672, "largest_force_left_ev_angstrom": 0.064, "structure_from_learned_potential": {"lattice_angstrom": [[9.567, 5.524, 0.0], [-9.567, 5.524, 0.0], [0.0, 0.0, 48.408]], "sites_fractional": [["Ga", 0.9948, 0.4996, 0.579], ["Ga", 0.1697, 0.8385, 0.5776], ["Ga", 0.0016, 0.9963, 0.58], ["Ga", 0.1666, 0.3365, 0.581], ["Ga", 0.3221, 0.6583, 0.5817], ["Ga", 0.3433, 0.1719, 0.5776], ["Ga", 0.4923, 0.4887, 0.5785], ["Ga", 0.6682, 0.831, 0.5802], ["Ga", 0.5079, 0.9967, 0.5809], ["Ga", 0.6709, 0.3336, 0.578], ["Ga", 0.8318, 0.664, 0.5776], ["Ga", 0.8369, 0.1669, 0.5798], ["N", 0.1656, 0.6679, 0.5666], ["N", 0.3417, 0.0026, 0.5666], ["N", 0.1704, 0.1673, 0.5676], ["N", 0.3307, 0.5015, 0.5665], ["N", 0.4956, 0.8234, 0.5687], ["N", 0.5042, 0.332, 0.564], ["N", 0.6606, 0.662, 0.5673], ["N", 0.8341, 0.9969, 0.5665], ["N", 0.6701, 0.1633, 0.5656], ["N", 0.8329, 0.5014, 0.5643], ["N", 0.9997, 0.8314, 0.5655], ["N", 0.9971, 0.3342, 0.5659], ["Ga", 0.1666, 0.6662, 0.526], ["Ga", 0.3353, 0.0008, 0.5259], ["Ga", 0.1671, 0.1673, 0.5265], ["Ga", 0.3323, 0.5004, 0.5262], ["Ga", 0.4989, 0.8316, 0.5268], ["Ga", 0.5009, 0.3332, 0.5247], ["Ga", 0.6654, 0.6661, 0.5261], ["Ga", 0.8335, 0.0, 0.5261], ["Ga", 0.6675, 0.1663, 0.5259], ["Ga", 0.8333, 0.4998, 0.525], ["Ga", 0.9999, 0.8333, 0.5254], ["Ga", 0.9991, 0.3332, 0.526], ["N", 0.0, 0.5, 0.5127], ["N", 0.1667, 0.8333, 0.5127], ["N", 0.0, 0.0, 0.5127], ["N", 0.1667, 0.3333, 0.5127], ["N", 0.3333, 0.6667, 0.5127], ["N", 0.3333, 0.1667, 0.5127], ["N", 0.5, 0.5, 0.5127], ["N", 0.6667, 0.8333, 0.5127], ["N", 0.5, 0.0, 0.5127], ["N", 0.6667, 0.3333, 0.5127], ["N", 0.8333, 0.6667, 0.5127], ["N", 0.8333, 0.1667, 0.5127], ["Ga", 0.0, 0.5, 0.4723], ["Ga", 0.1667, 0.8333, 0.4723], ["Ga", 0.0, 0.0, 0.4723], ["Ga", 0.1667, 0.3333, 0.4723], ["Ga", 0.3333, 0.6667, 0.4723], ["Ga", 0.3333, 0.1667, 0.4723], ["Ga", 0.5, 0.5, 0.4723], ["Ga", 0.6667, 0.8333, 0.4723], ["Ga", 0.5, 0.0, 0.4723], ["Ga", 0.6667, 0.3333, 0.4723], ["Ga", 0.8333, 0.6667, 0.4723], ["Ga", 0.8333, 0.1667, 0.4723], ["N", 0.1667, 0.6667, 0.4591], ["N", 0.3333, 1.0, 0.4591], ["N", 0.1667, 0.1667, 0.4591], ["N", 0.3333, 0.5, 0.4591], ["N", 0.5, 0.8333, 0.4591], ["N", 0.5, 0.3333, 0.4591], ["N", 0.6667, 0.6667, 0.4591], ["N", 0.8333, 1.0, 0.4591], ["N", 0.6667, 0.1667, 0.4591], ["N", 0.8333, 0.5, 0.4591], ["N", 0.0, 0.8333, 0.4591], ["N", 1.0, 0.3333, 0.4591], ["Ga", 0.1667, 0.6667, 0.4187], ["Ga", 0.3333, 1.0, 0.4187], ["Ga", 0.1667, 0.1667, 0.4187], ["Ga", 0.3333, 0.5, 0.4187], ["Ga", 0.5, 0.8333, 0.4187], ["Ga", 0.5, 0.3333, 0.4187], ["Ga", 0.6667, 0.6667, 0.4187], ["Ga", 0.8333, 1.0, 0.4187], ["Ga", 0.6667, 0.1667, 0.4187], ["Ga", 0.8333, 0.5, 0.4187], ["Ga", 0.0, 0.8333, 0.4187], ["Ga", 1.0, 0.3333, 0.4187], ["N", 0.0, 0.5, 0.4054], ["N", 0.1667, 0.8333, 0.4054], ["N", 0.0, 0.0, 0.4054], ["N", 0.1667, 0.3333, 0.4054], ["N", 0.3333, 0.6667, 0.4054], ["N", 0.3333, 0.1667, 0.4054], ["N", 0.5, 0.5, 0.4054], ["N", 0.6667, 0.8333, 0.4054], ["N", 0.5, 0.0, 0.4054], ["N", 0.6667, 0.3333, 0.4054], ["N", 0.8333, 0.6667, 0.4054], ["N", 0.8333, 0.1667, 0.4054], ["Ga", 0.0, 0.5, 0.365], ["Ga", 0.1667, 0.8333, 0.365], ["Ga", 0.0, 0.0, 0.365], ["Ga", 0.1667, 0.3333, 0.365], ["Ga", 0.3333, 0.6667, 0.365], ["Ga", 0.3333, 0.1667, 0.365], ["Ga", 0.5, 0.5, 0.365], ["Ga", 0.6667, 0.8333, 0.365], ["Ga", 0.5, 0.0, 0.365], ["Ga", 0.6667, 0.3333, 0.365], ["Ga", 0.8333, 0.6667, 0.365], ["Ga", 0.8333, 0.1667, 0.365], ["N", 0.1667, 0.6667, 0.3518], ["N", 0.3333, 1.0, 0.3518], ["N", 0.1667, 0.1667, 0.3518], ["N", 0.3333, 0.5, 0.3518], ["N", 0.5, 0.8333, 0.3518], ["N", 0.5, 0.3333, 0.3518], ["N", 0.6667, 0.6667, 0.3518], ["N", 0.8333, 1.0, 0.3518], ["N", 0.6667, 0.1667, 0.3518], ["N", 0.8333, 0.5, 0.3518], ["N", 0.0, 0.8333, 0.3518], ["N", 1.0, 0.3333, 0.3518], ["H", 0.3333, 1.0, 0.3307], ["H", 0.1667, 0.1667, 0.3307], ["H", 0.3333, 0.5, 0.3307], ["H", 0.5, 0.8333, 0.3307], ["H", 0.6667, 0.6667, 0.3307], ["H", 0.6667, 0.1667, 0.3307], ["H", 0.8333, 0.5, 0.3307], ["H", 0.0, 0.8333, 0.3307], ["H", 1.0, 0.3333, 0.3307], ["Ga", 0.9928, 0.4937, 0.0], ["Ga", 0.1682, 0.8345, 0.0029], ["Ga", 0.0034, 0.0018, 0.0063], ["Ga", 0.1607, 0.3265, 0.9968], ["Ga", 0.331, 0.6636, 0.0003], ["Ga", 0.3386, 0.1724, 0.0022], ["Ga", 0.5072, 0.5061, 0.9984], ["Ga", 0.6676, 0.8497, 0.9962], ["Ga", 0.5227, 0.0065, 0.9986], ["Ga", 0.662, 0.3311, 0.0011], ["Ga", 0.832, 0.6714, 0.9995], ["Ga", 0.8153, 0.1509, 0.9988], ["N", 0.164, 0.6629, 0.013], ["N", 0.3423, 0.002, 0.0106], ["N", 0.1725, 0.1713, 0.015], ["N", 0.3312, 0.4963, 0.0104], ["N", 0.4927, 0.8263, 0.0131], ["N", 0.5005, 0.3396, 0.0146], ["N", 0.6692, 0.6779, 0.0117], ["N", 0.8364, 0.9995, 0.0147], ["N", 0.6685, 0.1748, 0.016], ["N", 0.8301, 0.5031, 0.0117], ["N", 1.0, 0.8286, 0.0148], ["N", 0.9918, 0.3253, 0.0108], ["Ga", 0.1668, 0.6655, 0.0538], ["Ga", 0.3364, 0.0011, 0.0531], ["Ga", 0.1685, 0.169, 0.0546], ["Ga", 0.3333, 0.4988, 0.0524], ["Ga", 0.4997, 0.8323, 0.0532], ["Ga", 0.5008, 0.335, 0.0541], ["Ga", 0.6668, 0.6691, 0.0525], ["Ga", 0.8316, 0.9995, 0.0542], ["Ga", 0.6672, 0.1676, 0.0547], ["Ga", 0.8325, 0.5002, 0.0532], ["Ga", 0.999, 0.8314, 0.0549], ["Ga", 0.9984, 0.3308, 0.0524], ["N", 0.0, 0.5, 0.0669], ["N", 0.1667, 0.8333, 0.0669], ["N", 0.0, 0.0, 0.0669], ["N", 0.1667, 0.3333, 0.0669], ["N", 0.3333, 0.6667, 0.0669], ["N", 0.3333, 0.1667, 0.0669], ["N", 0.5, 0.5, 0.0669], ["N", 0.6667, 0.8333, 0.0669], ["N", 0.5, 0.0, 0.0669], ["N", 0.6667, 0.3333, 0.0669], ["N", 0.8333, 0.6667, 0.0669], ["N", 0.8333, 0.1667, 0.0669], ["Ga", 0.0, 0.5, 0.1073], ["Ga", 0.1667, 0.8333, 0.1073], ["Ga", 0.0, 0.0, 0.1073], ["Ga", 0.1667, 0.3333, 0.1073], ["Ga", 0.3333, 0.6667, 0.1073], ["Ga", 0.3333, 0.1667, 0.1073], ["Ga", 0.5, 0.5, 0.1073], ["Ga", 0.6667, 0.8333, 0.1073], ["Ga", 0.5, 0.0, 0.1073], ["Ga", 0.6667, 0.3333, 0.1073], ["Ga", 0.8333, 0.6667, 0.1073], ["Ga", 0.8333, 0.1667, 0.1073], ["N", 0.1667, 0.6667, 0.1205], ["N", 0.3333, 1.0, 0.1205], ["N", 0.1667, 0.1667, 0.1205], ["N", 0.3333, 0.5, 0.1205], ["N", 0.5, 0.8333, 0.1205], ["N", 0.5, 0.3333, 0.1205], ["N", 0.6667, 0.6667, 0.1205], ["N", 0.8333, 1.0, 0.1205], ["N", 0.6667, 0.1667, 0.1205], ["N", 0.8333, 0.5, 0.1205], ["N", 0.0, 0.8333, 0.1205], ["N", 1.0, 0.3333, 0.1205], ["Ga", 0.1667, 0.6667, 0.161], ["Ga", 0.3333, 1.0, 0.161], ["Ga", 0.1667, 0.1667, 0.161], ["Ga", 0.3333, 0.5, 0.161], ["Ga", 0.5, 0.8333, 0.161], ["Ga", 0.5, 0.3333, 0.161], ["Ga", 0.6667, 0.6667, 0.161], ["Ga", 0.8333, 1.0, 0.161], ["Ga", 0.6667, 0.1667, 0.161], ["Ga", 0.8333, 0.5, 0.161], ["Ga", 0.0, 0.8333, 0.161], ["Ga", 1.0, 0.3333, 0.161], ["N", 0.0, 0.5, 0.1742], ["N", 0.1667, 0.8333, 0.1742], ["N", 0.0, 0.0, 0.1742], ["N", 0.1667, 0.3333, 0.1742], ["N", 0.3333, 0.6667, 0.1742], ["N", 0.3333, 0.1667, 0.1742], ["N", 0.5, 0.5, 0.1742], ["N", 0.6667, 0.8333, 0.1742], ["N", 0.5, 0.0, 0.1742], ["N", 0.6667, 0.3333, 0.1742], ["N", 0.8333, 0.6667, 0.1742], ["N", 0.8333, 0.1667, 0.1742], ["Ga", 0.0, 0.5, 0.2146], ["Ga", 0.1667, 0.8333, 0.2146], ["Ga", 0.0, 0.0, 0.2146], ["Ga", 0.1667, 0.3333, 0.2146], ["Ga", 0.3333, 0.6667, 0.2146], ["Ga", 0.3333, 0.1667, 0.2146], ["Ga", 0.5, 0.5, 0.2146], ["Ga", 0.6667, 0.8333, 0.2146], ["Ga", 0.5, 0.0, 0.2146], ["Ga", 0.6667, 0.3333, 0.2146], ["Ga", 0.8333, 0.6667, 0.2146], ["Ga", 0.8333, 0.1667, 0.2146], ["N", 0.1667, 0.6667, 0.2278], ["N", 0.3333, 1.0, 0.2278], ["N", 0.1667, 0.1667, 0.2278], ["N", 0.3333, 0.5, 0.2278], ["N", 0.5, 0.8333, 0.2278], ["N", 0.5, 0.3333, 0.2278], ["N", 0.6667, 0.6667, 0.2278], ["N", 0.8333, 1.0, 0.2278], ["N", 0.6667, 0.1667, 0.2278], ["N", 0.8333, 0.5, 0.2278], ["N", 0.0, 0.8333, 0.2278], ["N", 1.0, 0.3333, 0.2278], ["H", 0.3333, 1.0, 0.2489], ["H", 0.1667, 0.1667, 0.2489], ["H", 0.3333, 0.5, 0.2489], ["H", 0.5, 0.8333, 0.2489], ["H", 0.6667, 0.6667, 0.2489], ["H", 0.6667, 0.1667, 0.2489], ["H", 0.8333, 0.5, 0.2489], ["H", 0.0, 0.8333, 0.2489], ["H", 1.0, 0.3333, 0.2489], ["O", 0.7757, 0.6449, 0.7139], ["Al", 0.7234, 0.7589, 0.8799], ["O", 0.6363, 0.8622, 0.8022], ["O", 0.3441, 0.2088, 0.9627], ["Al", 0.5722, 0.4472, 0.8942], ["O", 0.0392, 0.9996, 0.9698], ["Al", 0.0909, 0.2519, 0.863], ["N", 0.0855, 0.6996, 0.6656], ["N", 0.6943, 0.6866, 0.8432], ["Al", 0.0259, 0.1607, 0.6331], ["O", 0.007, 0.5228, 0.962], ["Al", 0.0174, 0.9886, 0.7914], ["O", 0.5839, 0.1976, 0.666], ["O", 0.065, 0.8191, 0.8892], ["O", 0.863, 0.7721, 0.6673], ["N", 0.6769, 0.3418, 0.616], ["Al", 0.5596, 0.2982, 0.7441], ["O", 0.4444, 0.1139, 0.8258], ["O", 0.8889, 0.9199, 0.8867], ["Al", 0.2895, 0.9776, 0.8156], ["N", 0.5593, 0.4999, 0.9607], ["Al", 0.5703, 0.7687, 0.7646], ["O", 0.4121, 0.6703, 0.8439], ["Si", 0.7545, 0.631, 0.7479], ["O", 0.5969, 0.1733, 0.7558], ["Al", 0.0721, 0.983, 0.8892], ["Al", 0.8096, 0.5045, 0.63], ["Al", 0.5564, 0.0394, 0.6848], ["O", 0.9198, 0.0571, 0.805], ["Si", 0.3425, 0.7173, 0.9235], ["N", 0.6684, 0.0137, 0.9741], ["O", 0.9773, 0.5499, 0.6153], ["Si", 0.2782, 0.5928, 0.867], ["Si", 0.7682, 0.0325, 0.7981], ["O", 0.1154, 0.0126, 0.9247], ["Al", 0.3357, 0.8653, 0.7573], ["O", 0.7369, 0.1264, 0.8191], ["O", 0.5842, 0.6713, 0.6789], ["O", 0.1969, 0.0362, 0.7951], ["O", 0.9725, 0.245, 0.7129], ["O", 0.9526, 0.5151, 0.7117], ["Al", 0.8343, 0.0789, 0.6952], ["Si", 0.1326, 0.1119, 0.6776], ["N", 0.7581, 0.5244, 0.8137], ["O", 0.1748, 0.687, 0.7574], ["O", 0.9455, 0.6542, 0.8472], ["O", 0.1588, 0.9782, 0.6705], ["O", 0.0788, 0.4298, 0.6645], ["Al", 0.0236, 0.6509, 0.7372], ["N", 0.6588, 0.8836, 0.8695], ["O", 0.7028, 0.8574, 0.6218], ["Si", 0.1042, 0.7588, 0.8627], ["Si", 0.6931, 0.0009, 0.6314], ["Al", 0.4454, 0.4368, 0.7707], ["O", 0.0665, 0.7839, 0.7133], ["Si", 0.7973, 0.2153, 0.848], ["Si", 0.3102, 0.4965, 0.7305], ["O", 0.2461, 0.6207, 0.6213], ["Si", 0.185, 0.6637, 0.7911], ["Si", 0.6324, 0.0547, 0.7467], ["Al", 0.7496, 0.7659, 0.6938], ["O", 0.1778, 0.663, 0.8651], ["Al", 0.1654, 0.1491, 0.9507], ["N", 0.5569, 0.0132, 0.6191], ["Si", 0.5081, 0.3293, 0.9511], ["O", 0.9334, 0.8243, 0.8072], ["O", 0.3796, 0.1518, 0.6221], ["N", 0.5061, 0.8838, 0.7519], ["O", 0.0317, 0.5887, 0.804], ["Al", 0.65, 0.9376, 0.9398], ["O", 0.7641, 0.0707, 0.7657], ["O", 0.2917, 0.6669, 0.959], ["O", 0.1482, 0.1408, 0.8724], ["N", 0.4472, 0.4683, 0.8069], ["O", 0.4971, 0.3164, 0.9182], ["O", 0.6771, 0.0848, 0.7132], ["O", 0.6955, 0.0228, 0.6653], ["Si", 0.831, 0.6948, 0.8251], ["O", 0.2565, 0.5741, 0.7971], ["O", 0.0707, 0.0728, 0.7576], ["O", 0.6528, 0.7811, 0.9535], ["O", 0.666, 0.1958, 0.8655], ["O", 0.8946, 0.6398, 0.7591], ["O", 0.1868, 0.7016, 0.92], ["O", 0.7126, 0.7426, 0.7596], ["Al", 0.1799, 0.0053, 0.6333], ["O", 0.3935, 0.2624, 0.7579], ["Al", 0.5587, 0.1734, 0.6293], ["O", 0.9759, 0.0969, 0.6692], ["O", 0.1724, 0.16, 0.7085], ["O", 0.2113, 0.5425, 0.716], ["Al", 0.1302, 0.6879, 0.6318], ["O", 0.4356, 0.589, 0.7537], ["O", 0.8453, 0.7136, 0.9561], ["O", 0.3811, 0.9297, 0.6872], ["N", 0.9008, 0.1699, 0.8663], ["N", 0.6679, 0.6269, 0.9078], ["O", 0.3404, 0.5045, 0.6552], ["O", 0.8456, 0.1282, 0.6194], ["Al", 0.5342, 0.2183, 0.8523], ["Si", 0.458, 0.5151, 0.6766], ["Si", 0.8017, 0.015, 0.8843], ["O", 0.8884, 0.38, 0.838], ["O", 0.7776, 0.4832, 0.6672], ["Si", 0.3782, 0.3006, 0.6373], ["O", 0.6098, 0.2806, 0.9649], ["O", 0.7996, 0.923, 0.7091], ["O", 0.3417, 0.6169, 0.8987], ["O", 0.4804, 0.8615, 0.926], ["Si", 0.6192, 0.3568, 0.6778], ["N", 0.007, 0.9836, 0.6192], ["O", 0.2171, 0.3584, 0.7494], ["Al", 0.5967, 0.7907, 0.8376], ["O", 0.6049, 0.3324, 0.71], ["O", 0.2909, 0.8354, 0.7959], ["N", 0.2081, 0.4308, 0.8532], ["O", 0.6179, 0.4758, 0.7563], ["Si", 0.6754, 0.6505, 0.9431], ["O", 0.7789, 0.037, 0.9164], ["N", 0.5455, 0.3809, 0.8604], ["Al", 0.0482, 0.435, 0.6999], ["Al", 0.0858, 0.2034, 0.7336], ["Al", 0.1978, 0.8502, 0.6871], ["Al", 0.9283, 0.6464, 0.6871], ["Si", 0.1371, 0.6625, 0.9518], ["O", 0.3938, 0.4609, 0.7072], ["O", 0.1859, 0.8583, 0.6164], ["O", 0.1898, 0.8886, 0.8434], ["Si", 0.8976, 0.5147, 0.8242], ["O", 0.407, 0.3957, 0.6106], ["O", 0.144, 0.2866, 0.96], ["N", 0.496, 0.3885, 0.6633], ["Si", 0.1929, 0.4672, 0.6401], ["N", 0.2126, 0.1984, 0.6482], ["O", 0.1296, 0.8017, 0.9629], ["O", 0.8105, 0.6604, 0.6164], ["Al", 0.5859, 0.4882, 0.8299], ["Al", 0.8505, 0.8198, 0.6335], ["Al", 0.018, 0.8638, 0.9482], ["O", 0.2939, 0.983, 0.7451], ["Al", 0.2454, 0.0925, 0.7597], ["Al", 0.3219, 0.5065, 0.8217], ["N", 0.1183, 0.3361, 0.6174]]}, "structure_after_r2scan": {"lattice_angstrom": [[9.567, 5.524, 0.0], [-9.567, 5.524, 0.0], [0.0, 0.0, 48.408]], "sites_fractional": [["Ga", 0.9953, 0.4998, 0.5794], ["Ga", 0.1698, 0.8383, 0.5782], ["Ga", 0.0014, 0.9963, 0.5804], ["Ga", 0.1667, 0.3366, 0.5815], ["Ga", 0.3225, 0.6584, 0.5821], ["Ga", 0.3437, 0.1726, 0.5782], ["Ga", 0.4925, 0.4887, 0.5789], ["Ga", 0.6682, 0.8312, 0.5806], ["Ga", 0.508, 0.9976, 0.5811], ["Ga", 0.6717, 0.3343, 0.5785], ["Ga", 0.8322, 0.664, 0.5781], ["Ga", 0.837, 0.167, 0.5802], ["N", 0.1662, 0.6681, 0.5667], ["N", 0.3416, 0.0029, 0.5668], ["N", 0.1707, 0.1675, 0.5677], ["N", 0.3309, 0.5016, 0.5666], ["N", 0.4962, 0.8242, 0.5688], ["N", 0.5047, 0.3324, 0.5642], ["N", 0.661, 0.6624, 0.5676], ["N", 0.8338, 0.9972, 0.5666], ["N", 0.6707, 0.164, 0.5658], ["N", 0.8336, 0.5019, 0.5645], ["N", 0.9999, 0.8313, 0.5657], ["N", 0.9972, 0.3342, 0.5661], ["Ga", 0.1667, 0.6664, 0.5262], ["Ga", 0.3354, 0.0009, 0.5261], ["Ga", 0.1672, 0.1673, 0.5267], ["Ga", 0.3323, 0.5004, 0.5264], ["Ga", 0.4989, 0.8316, 0.527], ["Ga", 0.5009, 0.3332, 0.525], ["Ga", 0.6655, 0.6661, 0.5264], ["Ga", 0.8335, 0.0001, 0.5263], ["Ga", 0.6677, 0.1665, 0.5261], ["Ga", 0.8334, 0.4999, 0.5253], ["Ga", 0.9999, 0.8333, 0.5257], ["Ga", 0.9989, 0.3332, 0.5262], ["N", 0.0, 0.5, 0.5127], ["N", 0.1667, 0.8333, 0.5127], ["N", 0.0, 0.0, 0.5127], ["N", 0.1667, 0.3333, 0.5127], ["N", 0.3333, 0.6667, 0.5127], ["N", 0.3333, 0.1667, 0.5127], ["N", 0.5, 0.5, 0.5127], ["N", 0.6667, 0.8333, 0.5127], ["N", 0.5, 0.0, 0.5127], ["N", 0.6667, 0.3333, 0.5127], ["N", 0.8333, 0.6667, 0.5127], ["N", 0.8333, 0.1667, 0.5127], ["Ga", 0.0, 0.5, 0.4723], ["Ga", 0.1667, 0.8333, 0.4723], ["Ga", 0.0, 0.0, 0.4723], ["Ga", 0.1667, 0.3333, 0.4723], ["Ga", 0.3333, 0.6667, 0.4723], ["Ga", 0.3333, 0.1667, 0.4723], ["Ga", 0.5, 0.5, 0.4723], ["Ga", 0.6667, 0.8333, 0.4723], ["Ga", 0.5, 0.0, 0.4723], ["Ga", 0.6667, 0.3333, 0.4723], ["Ga", 0.8333, 0.6667, 0.4723], ["Ga", 0.8333, 0.1667, 0.4723], ["N", 0.1667, 0.6667, 0.4591], ["N", 0.3333, 1.0, 0.4591], ["N", 0.1667, 0.1667, 0.4591], ["N", 0.3333, 0.5, 0.4591], ["N", 0.5, 0.8333, 0.4591], ["N", 0.5, 0.3333, 0.4591], ["N", 0.6667, 0.6667, 0.4591], ["N", 0.8333, 1.0, 0.4591], ["N", 0.6667, 0.1667, 0.4591], ["N", 0.8333, 0.5, 0.4591], ["N", 0.0, 0.8333, 0.4591], ["N", 1.0, 0.3333, 0.4591], ["Ga", 0.1667, 0.6667, 0.4187], ["Ga", 0.3333, 1.0, 0.4187], ["Ga", 0.1667, 0.1667, 0.4187], ["Ga", 0.3333, 0.5, 0.4187], ["Ga", 0.5, 0.8333, 0.4187], ["Ga", 0.5, 0.3333, 0.4187], ["Ga", 0.6667, 0.6667, 0.4187], ["Ga", 0.8333, 1.0, 0.4187], ["Ga", 0.6667, 0.1667, 0.4187], ["Ga", 0.8333, 0.5, 0.4187], ["Ga", 0.0, 0.8333, 0.4187], ["Ga", 1.0, 0.3333, 0.4187], ["N", 0.0, 0.5, 0.4054], ["N", 0.1667, 0.8333, 0.4054], ["N", 0.0, 0.0, 0.4054], ["N", 0.1667, 0.3333, 0.4054], ["N", 0.3333, 0.6667, 0.4054], ["N", 0.3333, 0.1667, 0.4054], ["N", 0.5, 0.5, 0.4054], ["N", 0.6667, 0.8333, 0.4054], ["N", 0.5, 0.0, 0.4054], ["N", 0.6667, 0.3333, 0.4054], ["N", 0.8333, 0.6667, 0.4054], ["N", 0.8333, 0.1667, 0.4054], ["Ga", 0.0, 0.5, 0.365], ["Ga", 0.1667, 0.8333, 0.365], ["Ga", 0.0, 0.0, 0.365], ["Ga", 0.1667, 0.3333, 0.365], ["Ga", 0.3333, 0.6667, 0.365], ["Ga", 0.3333, 0.1667, 0.365], ["Ga", 0.5, 0.5, 0.365], ["Ga", 0.6667, 0.8333, 0.365], ["Ga", 0.5, 0.0, 0.365], ["Ga", 0.6667, 0.3333, 0.365], ["Ga", 0.8333, 0.6667, 0.365], ["Ga", 0.8333, 0.1667, 0.365], ["N", 0.1667, 0.6667, 0.3518], ["N", 0.3333, 1.0, 0.3518], ["N", 0.1667, 0.1667, 0.3518], ["N", 0.3333, 0.5, 0.3518], ["N", 0.5, 0.8333, 0.3518], ["N", 0.5, 0.3333, 0.3518], ["N", 0.6667, 0.6667, 0.3518], ["N", 0.8333, 1.0, 0.3518], ["N", 0.6667, 0.1667, 0.3518], ["N", 0.8333, 0.5, 0.3518], ["N", 0.0, 0.8333, 0.3518], ["N", 1.0, 0.3333, 0.3518], ["H", 0.3333, 1.0, 0.3307], ["H", 0.1667, 0.1667, 0.3307], ["H", 0.3333, 0.5, 0.3307], ["H", 0.5, 0.8333, 0.3307], ["H", 0.6667, 0.6667, 0.3307], ["H", 0.6667, 0.1667, 0.3307], ["H", 0.8333, 0.5, 0.3307], ["H", 0.0, 0.8333, 0.3307], ["H", 1.0, 0.3333, 0.3307], ["Ga", 0.9924, 0.4947, 0.9999], ["Ga", 0.1676, 0.8351, 0.0028], ["Ga", 0.0033, 0.0024, 0.0059], ["Ga", 0.1606, 0.3272, 0.9968], ["Ga", 0.3307, 0.6644, 0.0004], ["Ga", 0.3385, 0.1737, 0.002], ["Ga", 0.5078, 0.5072, 0.9985], ["Ga", 0.6668, 0.8506, 0.9959], ["Ga", 0.5222, 0.0075, 0.9984], ["Ga", 0.6616, 0.3318, 0.0012], ["Ga", 0.832, 0.673, 0.9992], ["Ga", 0.8146, 0.1518, 0.9985], ["N", 0.1638, 0.6639, 0.0131], ["N", 0.3416, 0.0028, 0.0106], ["N", 0.1723, 0.1716, 0.015], ["N", 0.3313, 0.4972, 0.0106], ["N", 0.4927, 0.8271, 0.0132], ["N", 0.5003, 0.3403, 0.0147], ["N", 0.6696, 0.6791, 0.0119], ["N", 0.8362, 0.0, 0.0145], ["N", 0.6682, 0.1754, 0.0161], ["N", 0.83, 0.5043, 0.0117], ["N", 1.0, 0.8296, 0.0148], ["N", 0.9919, 0.3264, 0.0108], ["Ga", 0.1667, 0.6656, 0.0538], ["Ga", 0.3365, 0.0013, 0.053], ["Ga", 0.1684, 0.169, 0.0545], ["Ga", 0.3332, 0.4988, 0.0523], ["Ga", 0.4997, 0.8324, 0.0532], ["Ga", 0.5006, 0.335, 0.0541], ["Ga", 0.6671, 0.6693, 0.0525], ["Ga", 0.8317, 0.9995, 0.054], ["Ga", 0.6672, 0.1678, 0.0547], ["Ga", 0.8324, 0.5006, 0.053], ["Ga", 0.9989, 0.8315, 0.0547], ["Ga", 0.9982, 0.3308, 0.0522], ["N", 0.0, 0.5, 0.0669], ["N", 0.1667, 0.8333, 0.0669], ["N", 0.0, 0.0, 0.0669], ["N", 0.1667, 0.3333, 0.0669], ["N", 0.3333, 0.6667, 0.0669], ["N", 0.3333, 0.1667, 0.0669], ["N", 0.5, 0.5, 0.0669], ["N", 0.6667, 0.8333, 0.0669], ["N", 0.5, 0.0, 0.0669], ["N", 0.6667, 0.3333, 0.0669], ["N", 0.8333, 0.6667, 0.0669], ["N", 0.8333, 0.1667, 0.0669], ["Ga", 0.0, 0.5, 0.1073], ["Ga", 0.1667, 0.8333, 0.1073], ["Ga", 0.0, 0.0, 0.1073], ["Ga", 0.1667, 0.3333, 0.1073], ["Ga", 0.3333, 0.6667, 0.1073], ["Ga", 0.3333, 0.1667, 0.1073], ["Ga", 0.5, 0.5, 0.1073], ["Ga", 0.6667, 0.8333, 0.1073], ["Ga", 0.5, 0.0, 0.1073], ["Ga", 0.6667, 0.3333, 0.1073], ["Ga", 0.8333, 0.6667, 0.1073], ["Ga", 0.8333, 0.1667, 0.1073], ["N", 0.1667, 0.6667, 0.1205], ["N", 0.3333, 1.0, 0.1205], ["N", 0.1667, 0.1667, 0.1205], ["N", 0.3333, 0.5, 0.1205], ["N", 0.5, 0.8333, 0.1205], ["N", 0.5, 0.3333, 0.1205], ["N", 0.6667, 0.6667, 0.1205], ["N", 0.8333, 1.0, 0.1205], ["N", 0.6667, 0.1667, 0.1205], ["N", 0.8333, 0.5, 0.1205], ["N", 0.0, 0.8333, 0.1205], ["N", 1.0, 0.3333, 0.1205], ["Ga", 0.1667, 0.6667, 0.161], ["Ga", 0.3333, 1.0, 0.161], ["Ga", 0.1667, 0.1667, 0.161], ["Ga", 0.3333, 0.5, 0.161], ["Ga", 0.5, 0.8333, 0.161], ["Ga", 0.5, 0.3333, 0.161], ["Ga", 0.6667, 0.6667, 0.161], ["Ga", 0.8333, 1.0, 0.161], ["Ga", 0.6667, 0.1667, 0.161], ["Ga", 0.8333, 0.5, 0.161], ["Ga", 0.0, 0.8333, 0.161], ["Ga", 1.0, 0.3333, 0.161], ["N", 0.0, 0.5, 0.1742], ["N", 0.1667, 0.8333, 0.1742], ["N", 0.0, 0.0, 0.1742], ["N", 0.1667, 0.3333, 0.1742], ["N", 0.3333, 0.6667, 0.1742], ["N", 0.3333, 0.1667, 0.1742], ["N", 0.5, 0.5, 0.1742], ["N", 0.6667, 0.8333, 0.1742], ["N", 0.5, 0.0, 0.1742], ["N", 0.6667, 0.3333, 0.1742], ["N", 0.8333, 0.6667, 0.1742], ["N", 0.8333, 0.1667, 0.1742], ["Ga", 0.0, 0.5, 0.2146], ["Ga", 0.1667, 0.8333, 0.2146], ["Ga", 0.0, 0.0, 0.2146], ["Ga", 0.1667, 0.3333, 0.2146], ["Ga", 0.3333, 0.6667, 0.2146], ["Ga", 0.3333, 0.1667, 0.2146], ["Ga", 0.5, 0.5, 0.2146], ["Ga", 0.6667, 0.8333, 0.2146], ["Ga", 0.5, 0.0, 0.2146], ["Ga", 0.6667, 0.3333, 0.2146], ["Ga", 0.8333, 0.6667, 0.2146], ["Ga", 0.8333, 0.1667, 0.2146], ["N", 0.1667, 0.6667, 0.2278], ["N", 0.3333, 1.0, 0.2278], ["N", 0.1667, 0.1667, 0.2278], ["N", 0.3333, 0.5, 0.2278], ["N", 0.5, 0.8333, 0.2278], ["N", 0.5, 0.3333, 0.2278], ["N", 0.6667, 0.6667, 0.2278], ["N", 0.8333, 1.0, 0.2278], ["N", 0.6667, 0.1667, 0.2278], ["N", 0.8333, 0.5, 0.2278], ["N", 0.0, 0.8333, 0.2278], ["N", 1.0, 0.3333, 0.2278], ["H", 0.3333, 1.0, 0.2489], ["H", 0.1667, 0.1667, 0.2489], ["H", 0.3333, 0.5, 0.2489], ["H", 0.5, 0.8333, 0.2489], ["H", 0.6667, 0.6667, 0.2489], ["H", 0.6667, 0.1667, 0.2489], ["H", 0.8333, 0.5, 0.2489], ["H", 0.0, 0.8333, 0.2489], ["H", 1.0, 0.3333, 0.2489], ["O", 0.7809, 0.6479, 0.7144], ["Al", 0.7297, 0.7623, 0.8805], ["O", 0.6408, 0.864, 0.8032], ["O", 0.3451, 0.2123, 0.9628], ["Al", 0.5775, 0.4501, 0.8944], ["O", 0.0412, 0.0003, 0.9696], ["Al", 0.0948, 0.2528, 0.8633], ["N", 0.0842, 0.6983, 0.6662], ["N", 0.701, 0.6898, 0.8441], ["Al", 0.0263, 0.1613, 0.6336], ["O", 0.0067, 0.5232, 0.962], ["Al", 0.0213, 0.9915, 0.7925], ["O", 0.585, 0.1982, 0.6667], ["O", 0.0636, 0.8154, 0.8908], ["O", 0.8622, 0.7735, 0.6677], ["N", 0.6783, 0.3428, 0.6164], ["Al", 0.5635, 0.3015, 0.7449], ["O", 0.4477, 0.1131, 0.8273], ["O", 0.8942, 0.9226, 0.888], ["Al", 0.2903, 0.9798, 0.8175], ["N", 0.5607, 0.5021, 0.961], ["Al", 0.5719, 0.7699, 0.7653], ["O", 0.4174, 0.6716, 0.8453], ["Si", 0.7611, 0.6359, 0.7485], ["O", 0.6043, 0.1791, 0.7566], ["Al", 0.0771, 0.9833, 0.889], ["Al", 0.8109, 0.5059, 0.6308], ["Al", 0.557, 0.0399, 0.6856], ["O", 0.9234, 0.0593, 0.8061], ["Si", 0.3433, 0.717, 0.9238], ["N", 0.6673, 0.0152, 0.9741], ["O", 0.9776, 0.5508, 0.6155], ["Si", 0.2819, 0.5928, 0.8676], ["Si", 0.7714, 0.0341, 0.7991], ["O", 0.1207, 0.016, 0.9246], ["Al", 0.3399, 0.8712, 0.7589], ["O", 0.7403, 0.1275, 0.8203], ["O", 0.584, 0.6705, 0.6801], ["O", 0.2015, 0.043, 0.797], ["O", 0.972, 0.2451, 0.7134], ["O", 0.9554, 0.5169, 0.7129], ["Al", 0.8349, 0.0798, 0.6958], ["Si", 0.1325, 0.1117, 0.6781], ["N", 0.7639, 0.528, 0.8143], ["O", 0.1809, 0.6919, 0.7583], ["O", 0.9513, 0.6552, 0.8479], ["O", 0.1594, 0.9787, 0.6709], ["O", 0.0812, 0.4287, 0.6653], ["Al", 0.0298, 0.6549, 0.738], ["N", 0.6641, 0.8852, 0.8705], ["O", 0.7032, 0.8585, 0.622], ["Si", 0.107, 0.759, 0.8641], ["Si", 0.6935, 0.002, 0.6318], ["Al", 0.458, 0.4453, 0.7718], ["O", 0.0713, 0.7865, 0.714], ["Si", 0.8011, 0.217, 0.849], ["Si", 0.3097, 0.4948, 0.7313], ["O", 0.2464, 0.6211, 0.6218], ["Si", 0.1894, 0.6672, 0.792], ["Si", 0.6357, 0.0571, 0.7477], ["Al", 0.7508, 0.767, 0.6945], ["O", 0.1841, 0.6663, 0.866], ["Al", 0.1664, 0.1508, 0.9503], ["N", 0.5581, 0.0153, 0.6192], ["Si", 0.5091, 0.3316, 0.9511], ["O", 0.9403, 0.8274, 0.8083], ["O", 0.3798, 0.1521, 0.6223], ["N", 0.5089, 0.8869, 0.7531], ["O", 0.0358, 0.5879, 0.8046], ["Al", 0.6501, 0.9391, 0.9398], ["O", 0.7681, 0.074, 0.7667], ["O", 0.2915, 0.6673, 0.9594], ["O", 0.1521, 0.141, 0.8723], ["N", 0.4568, 0.4777, 0.8078], ["O", 0.4995, 0.3191, 0.9183], ["O", 0.6778, 0.0847, 0.7139], ["O", 0.6957, 0.0238, 0.6657], ["Si", 0.8367, 0.6973, 0.8259], ["O", 0.2663, 0.5826, 0.7979], ["O", 0.0749, 0.0754, 0.7588], ["O", 0.6528, 0.7822, 0.954], ["O", 0.67, 0.1975, 0.8667], ["O", 0.9027, 0.6483, 0.7598], ["O", 0.1874, 0.7011, 0.9202], ["O", 0.7148, 0.7446, 0.7601], ["Al", 0.1799, 0.0055, 0.6338], ["O", 0.3994, 0.2697, 0.7592], ["Al", 0.5591, 0.1746, 0.63], ["O", 0.9755, 0.0969, 0.6696], ["O", 0.1706, 0.1593, 0.709], ["O", 0.214, 0.5448, 0.7165], ["Al", 0.1297, 0.6877, 0.6326], ["O", 0.4378, 0.5884, 0.7541], ["O", 0.8467, 0.7169, 0.9566], ["O", 0.3815, 0.9303, 0.6874], ["N", 0.9051, 0.1722, 0.8673], ["N", 0.6716, 0.6289, 0.9083], ["O", 0.3421, 0.5028, 0.6553], ["O", 0.8459, 0.1288, 0.6196], ["Al", 0.5394, 0.2206, 0.8531], ["Si", 0.458, 0.5144, 0.6774], ["Si", 0.8063, 0.0175, 0.8852], ["O", 0.8922, 0.3816, 0.839], ["O", 0.7784, 0.483, 0.6679], ["Si", 0.3783, 0.3018, 0.6379], ["O", 0.6097, 0.2823, 0.9652], ["O", 0.8018, 0.9244, 0.7097], ["O", 0.3429, 0.6143, 0.8998], ["O", 0.4797, 0.8623, 0.9264], ["Si", 0.6199, 0.3573, 0.6785], ["N", 0.0072, 0.9839, 0.6194], ["O", 0.2125, 0.3575, 0.7497], ["Al", 0.6018, 0.7927, 0.8385], ["O", 0.6057, 0.3346, 0.7106], ["O", 0.2911, 0.8389, 0.7974], ["N", 0.2116, 0.4319, 0.8536], ["O", 0.6268, 0.4798, 0.757], ["Si", 0.6766, 0.6523, 0.9432], ["O", 0.7834, 0.0391, 0.9174], ["N", 0.5507, 0.383, 0.8609], ["Al", 0.0505, 0.4365, 0.7007], ["Al", 0.0842, 0.202, 0.7343], ["Al", 0.1981, 0.8502, 0.6872], ["Al", 0.9298, 0.6465, 0.6883], ["Si", 0.1372, 0.6628, 0.9518], ["O", 0.3914, 0.4576, 0.7077], ["O", 0.1853, 0.8581, 0.6168], ["O", 0.1917, 0.8934, 0.8457], ["Si", 0.9017, 0.5157, 0.8247], ["O", 0.4074, 0.3948, 0.6108], ["O", 0.1429, 0.2867, 0.9601], ["N", 0.497, 0.3891, 0.6637], ["Si", 0.194, 0.4675, 0.6407], ["N", 0.213, 0.1985, 0.6487], ["O", 0.1291, 0.8016, 0.9629], ["O", 0.8108, 0.6612, 0.6167], ["Al", 0.5927, 0.4922, 0.8307], ["Al", 0.8504, 0.8205, 0.6341], ["Al", 0.0198, 0.8658, 0.9474], ["O", 0.3011, 0.9914, 0.7472], ["Al", 0.2514, 0.0999, 0.7616], ["Al", 0.3275, 0.5105, 0.8223], ["N", 0.1184, 0.3366, 0.6178]]}, "definitions": "The barrier for holes is the channel's valence edge less the insulator's, and that for electrons is the insulator's conduction edge less the channel's. By our own rule, the glass's valence edge passes over one filled level for every 20 anions, which in oxides usually puts it 0.2 to 0.7 eV under the highest, and with nitrogen can put it further. Its conduction edge passes over up to as many empty levels that are spread over fewer than ten atoms.", "run_times": ["r²SCAN and HSE06 on the channel's crystal (4 atoms): 11 s on 16 vCPUs (Intel Xeon).", "melt, quench and vibrations of the glass with PET-MAD, 6 runs (122 atoms): 1,473 to 1,569 s each on 4 vCPUs (Intel Xeon).", "r²SCAN relaxation of the glass in the DFT code, 6 runs (122 atoms): 117 to 403 s each on 16 vCPUs (AMD EPYC, Intel Xeon).", "levels of the glass in the DFT code, once with HSE06 and twice with dielectric-dependent PBE0, 6 runs (122 atoms): 204 to 504 s each on 16 vCPUs (Intel Xeon).", "melt and quench of the insulator on the channel with PET-MAD, 10 runs (311 atoms): 795 to 2,153 s each on 16 vCPUs (AMD EPYC, Intel Xeon).", "r²SCAN relaxation of the stack in the DFT code, 10 runs (401 atoms): 369 to 894 s each on 16 vCPUs (AMD EPYC, Intel Xeon)."]}